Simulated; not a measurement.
{"subject": "A step of wet etching: the Ge–O bond of Ge(OH)₂F–OSiH₃, attacked in water by H₃O⁺ (hydrolysis), with 3 further water molecules", "context": "The cluster is a free molecule that stands for one site of SiGe's oxide, with no lattice to hold it. The etchant is met in acid baths. Clusters and etchants are crossed systematically, so this needn't be a workable etch, and one step's rate isn't a film's etch rate.", "cluster_smiles": "[OH][Ge:1]([OH])([F])[O:2][SiH3]", "etchant_smiles": "[OH3+:3]", "numbered_atoms": "1 is the centre, 2 leaves it, and 3 or an atom like it attacks. Protons on N, O, S and halogens are free to move, so the names are of the starting forms.", "total_charge": 1, "method": {"search": "A learned potential (OrbMol-v2), with a correction for the solvent that we fitted to DFT, searched at random for the complexes, intermediates and saddles, with protons passing directly or by way of the other molecules. It kept only paths on which the named etchant breaks the named bond, though a water may bind the centre too, and which leave the cluster's other bonds whole. So an attack by another of the molecules, on another bond or on a capping group may be faster. Most of that search ran on a quicker network that we taught to copy the potential, which then refined the lowest. All structures are closed shells, so no path by way of radicals, or of the solid's own electrons and holes, was searched.", "structures_and_vibrations": "B3LYP-D4 in PySCF, in a C-PCM continuum of water with SMD's radii (but at least 2 Å for metals), then converged the lowest candidates, followed each saddle downhill to both its ends by relaxations in short steps, and gave the vibrations, by differences of its forces. Its basis is def2-SVP on H to F, and def2-TZVP on heavier atoms without the main groups' f functions, with diffuse functions on N, chalcogens and halogens. Every structure, vibration and energy here is from DFT or beyond. ", "energies": "Final energies are single points by PySCF, in the def2-TZVPD basis with density fitting, in SMD's continuum of water at 25 °C, with SMD18's radii for Br and I and at least 2 Å for each metal. Elements past Kr have def2's scalar-relativistic core potentials, and there is no other relativity, no spin–orbit coupling and no counterpoise correction. The second continuum is C-PCM, with 1.2 times the van der Waals radii (1.32 Å for H, and at least 2.4 Å for metals) and no surface tensions. The values in a vacuum are on the same structures. There most ions with two or more negative charges don't bind their last electrons, which only the basis holds in. CCSD(T) is a composite estimate of its basis limit in a vacuum, with ωB97M-V's solvation energy added: Hartree–Fock in quadruple zeta, MP2's correlation extrapolated from triple and quadruple zeta (both by PySCF), and Psi4's DLPNO-CCSD(T) less its local MP2 in triple zeta, with its normal cut-offs, but for a tight one on pairs and looser ones on triples. The bases are jun-cc-pV(n+d)Z for H, B to F and Al to Cl, cc-pwCVnZ for the d block, and aug-cc-pwCVnZ less its highest diffuse shell for the heavier p block, with core potentials from Cu on. The d block's outer cores and the heavier p block's d shells are correlated, and other cores are frozen. On 14 small reactions of ours, the local approximation was 0.014 eV (0.6% of their mean size) from canonical CCSD(T) on average, and at most 0.04 eV (3%), and bound every complex a little too weakly.", "charges_and_bond_orders": "Charges, Wiberg's bond orders (both in intrinsic atomic orbitals) and frontier levels are ωB97M-V's in SMD. Atoms are numbered by their lines in that point's own structure, and angles are in degrees.", "free_energies": "A free energy adds to each method's energy the zero-point and thermal terms of a rigid rotor and harmonic oscillator, with Grimme's free-rotor entropy for soft modes, at 1 mol/L. Each state is the lowest arrangement that was found for it, with no symmetry number or entropy of conformers, so values are for one bond. Changes of conformer and of hydrogen bonds, the moves of protons away from an intermediate's centre or within the reactants' and products' complexes, and a metal's uptake of water are all taken to be fast.", "barriers_and_rates": "The barrier is the largest rise in free energy along the path, from the separate reactants, their complex, or any intermediate that is reached before that rise's top. B3LYP-D4, with estimated thermal terms, judges which minima off the path are so reached. But where such a minimum seemed deep enough to raise the barrier, and its way in lay within about 30 kJ/mol of that top, ωB97M-V at 25 °C settles it for all methods. Every method's barrier is along the path that is lowest by ωB97M-V, which needn't be its own lowest. Rates are Eyring's, with no tunnelling or recrossing. The continuum is that of pure water at 25 °C at every temperature, which is a rough stand-in for a hot or concentrated bath, and its own entropy is counted in the energy. Bringing molecules together costs a gas's entropy here, so a barrier from the separate reactants probably grows too fast with temperature, by roughly 15 kJ/mol in 100 K, and these rates give no reliable activation energy."}, "known_errors": "These calculations missed their check against measurements, in every method. On 31 measured rates of molecules in water, ωB97M-V's barriers are 13 kJ/mol (17%) off on average, which is over a hundredfold in rate. It orders 49 of 53 clearly different pairs of molecules' rates rightly, but its differences are about as far off as the measured ones are large. Against 19 etch rates of Si, Ge and their compounds, each taken as one site's barrier, it's 27 kJ/mol (30%) off, and orders only 16 of 21 clear pairs rightly, so it doesn't predict selectivities. Its 22 activation energies are 30 kJ/mol (51%) too low on average. No molecule tested an oxidation, fluoride's attack on Si, or any bond of Si or Ge but Si–O, and nothing tested HfO₂, ZrO₂, a low-k film or any III–V compound but AlN. H₃O⁺ has to stay beside the bond, and one of its own few waters attacks, so its barrier is probably higher than in a bath. Water's own path also runs in such a bath, so a barrier above water's doesn't mean that this etchant slows the step. In our own tests, three new searches in place of the one, with an earlier and less thorough way of following them up, moved 102 barriers by 4 kJ/mol (6%) on average, 13 of them by over 10, and by at most 26. Converging and vibrating the structures again in a triple-zeta basis on every atom moved 21 smaller cases' barriers by 1.2 kJ/mol (1.4%) on average, and by at most 4. The forces leave out the grid's response. Adding it, on a finer grid, moved 34 structures' free energies by 0.3 kJ/mol on average (0.4% of a typical barrier), and by at most 3.", "separate_reactants": {"about": "The zero of every level is the cluster alone at 1 mol/L, and the etchant together with its waters at 1 mol/L, each in the continuum.", "cluster": {"centre": "Ge2", "centre's_charge": 1.88, "centre's_neighbours": [{"atoms": "Ge2–O5", "group": "O(Si), which leaves", "length_ang": 1.743, "bond_order": 0.77, "charge": -0.97, "hydrogen_bonds_accepted": 0}, {"atoms": "Ge2–O1", "group": "OH", "length_ang": 1.756, "bond_order": 0.81, "charge": -0.85, "hydrogen_bonds_accepted": 0, "angle_from_the_leaving_atom": 109}, {"atoms": "Ge2–O3", "group": "OH", "length_ang": 1.758, "bond_order": 0.81, "charge": -0.85, "hydrogen_bonds_accepted": 0, "angle_from_the_leaving_atom": 114}, {"atoms": "Ge2–F4", "group": "F", "length_ang": 1.76, "bond_order": 0.62, "charge": -0.57, "hydrogen_bonds_accepted": 0, "angle_from_the_leaving_atom": 105}], "highest_filled_eV": -11.279, "lowest_empty_eV": 0.424, "imaginary_modes_counted_as_real_per_cm": ["40i", "33i"]}, "etchant_with_its_waters": {"molecules": "H₃O⁺ + 3 H₂O", "highest_filled_eV": -12.24, "imaginary_modes_counted_as_real_per_cm": ["30i"]}}, "mechanism": "associative: the centre takes a new group, and the bond breaks afterwards", "lowest_path_found": [{"point": "the reactants' complex", "molecules": "GeSiH₅O₃F + H₃O⁺ + 3 H₂O", "centre": "Ge2", "centre's_charge": 1.86, "centre's_neighbours": [{"atoms": "Ge2–O5", "group": "O(Si), which leaves", "length_ang": 1.759, "bond_order": 0.74, "charge": -0.96, "hydrogen_bonds_accepted": 1}, {"atoms": "Ge2–O1", "group": "OH", "length_ang": 1.768, "bond_order": 0.77, "charge": -0.83, "hydrogen_bonds_accepted": 1, "angle_from_the_leaving_atom": 106}, {"atoms": "Ge2–O3", "group": "OH", "length_ang": 1.742, "bond_order": 0.86, "charge": -0.86, "hydrogen_bonds_accepted": 0, "angle_from_the_leaving_atom": 113}, {"atoms": "Ge2–F4", "group": "F", "length_ang": 1.755, "bond_order": 0.64, "charge": -0.56, "hydrogen_bonds_accepted": 0, "angle_from_the_leaving_atom": 106}]}, {"point": "saddle 1", "what": "Between the two ends of its descents, Ge2–O9 forms.", "unstable_mode_per_cm": "84i", "that_mode_mostly_changes": ["Ge2–O9"], "free_energy_at_25_C_kJ_per_mol": {"ωB97M-V": 45.2, "PBE0-D3(BJ)": 44.8, "r²SCAN-D4": 41.6, "LC-ωPBE-D3(BJ)": 50.6, "ωB97M-V in C-PCM": 47.5}, "energy_without_thermal_terms_by_ωB97M-V_kJ_per_mol": -31.8, "centre": "Ge2", "centre's_charge": 1.85, "centre's_neighbours": [{"atoms": "Ge2–O5", "group": "O(Si), which leaves", "length_ang": 1.741, "bond_order": 0.79, "charge": -0.96, "hydrogen_bonds_accepted": 0}, {"atoms": "Ge2–O1", "group": "OH", "length_ang": 1.765, "bond_order": 0.79, "charge": -0.82, "hydrogen_bonds_accepted": 1, "angle_from_the_leaving_atom": 118}, {"atoms": "Ge2–O3", "group": "OH", "length_ang": 1.778, "bond_order": 0.74, "charge": -0.81, "hydrogen_bonds_accepted": 1, "angle_from_the_leaving_atom": 115}, {"atoms": "Ge2–F4", "group": "F", "length_ang": 1.757, "bond_order": 0.63, "charge": -0.57, "hydrogen_bonds_accepted": 0, "angle_from_the_leaving_atom": 103}, {"atoms": "Ge2–O9", "group": "OH₂", "length_ang": 2.75, "bond_order": 0.08, "charge": -0.77, "hydrogen_bonds_accepted": 0, "angle_from_the_leaving_atom": 82}]}, {"point": "intermediate 1", "what": "an adduct", "molecules": "GeSiH₇O₄F + H₃O⁺ + 2 H₂O", "free_energy_at_25_C_kJ_per_mol": {"ωB97M-V": 31.9, "PBE0-D3(BJ)": 32.4, "r²SCAN-D4": 23.7, "LC-ωPBE-D3(BJ)": 37.6, "ωB97M-V in C-PCM": 41.8}, "energy_without_thermal_terms_by_ωB97M-V_kJ_per_mol": -52.9, "centre": "Ge2", "centre's_charge": 1.8, "centre's_neighbours": [{"atoms": "Ge2–O5", "group": "O(Si), which leaves", "length_ang": 1.773, "bond_order": 0.73, "charge": -0.98, "hydrogen_bonds_accepted": 0}, {"atoms": "Ge2–O1", "group": "OH", "length_ang": 1.791, "bond_order": 0.74, "charge": -0.83, "hydrogen_bonds_accepted": 1, "angle_from_the_leaving_atom": 121}, {"atoms": "Ge2–O3", "group": "OH", "length_ang": 1.802, "bond_order": 0.7, "charge": -0.81, "hydrogen_bonds_accepted": 1, "angle_from_the_leaving_atom": 119}, {"atoms": "Ge2–F4", "group": "F", "length_ang": 1.83, "bond_order": 0.52, "charge": -0.61, "hydrogen_bonds_accepted": 0, "angle_from_the_leaving_atom": 94}, {"atoms": "Ge2–O9", "group": "OH₂", "length_ang": 2.024, "bond_order": 0.39, "charge": -0.68, "hydrogen_bonds_accepted": 0, "angle_from_the_leaving_atom": 84}]}, {"point": "saddle 2", "what": "Between the two ends of its descents, H16 moves from O7 to O5 and H22 moves from O9 to O10.", "unstable_mode_per_cm": "435i", "that_mode_mostly_changes": ["O10–H22", "O9–H22"], "free_energy_at_25_C_kJ_per_mol": {"ωB97M-V": 50.2, "PBE0-D3(BJ)": 47.9, "r²SCAN-D4": 35.8, "LC-ωPBE-D3(BJ)": 50.7, "ωB97M-V in C-PCM": 57.7}, "energy_without_thermal_terms_by_ωB97M-V_kJ_per_mol": -20.9, "centre": "Ge2", "centre's_charge": 1.79, "centre's_neighbours": [{"atoms": "Ge2–O5", "group": "O(Si), which leaves", "length_ang": 1.886, "bond_order": 0.52, "charge": -0.94, "hydrogen_bonds_accepted": 1}, {"atoms": "Ge2–O1", "group": "OH", "length_ang": 1.787, "bond_order": 0.76, "charge": -0.87, "hydrogen_bonds_accepted": 0, "angle_from_the_leaving_atom": 90}, {"atoms": "Ge2–O3", "group": "OH", "length_ang": 1.79, "bond_order": 0.75, "charge": -0.86, "hydrogen_bonds_accepted": 0, "angle_from_the_leaving_atom": 90}, {"atoms": "Ge2–F4", "group": "F", "length_ang": 1.853, "bond_order": 0.5, "charge": -0.64, "hydrogen_bonds_accepted": 0, "angle_from_the_leaving_atom": 174}, {"atoms": "Ge2–O9", "group": "OH₂", "length_ang": 1.858, "bond_order": 0.57, "charge": -0.73, "hydrogen_bonds_accepted": 0, "angle_from_the_leaving_atom": 87}], "other_changing_bonds": [{"atoms": "O5–H16", "length_ang": 1.397, "bond_order": 0.25}, {"atoms": "O7–H16", "length_ang": 1.075, "bond_order": 0.57}, {"atoms": "O9–H22", "length_ang": 1.197, "bond_order": 0.42}, {"atoms": "O10–H22", "length_ang": 1.214, "bond_order": 0.41}]}, {"point": "intermediate 2", "what": "an adduct", "molecules": "GeSiH₇O₄F + H₃O⁺ + 2 H₂O", "free_energy_at_25_C_kJ_per_mol": {"ωB97M-V": 46.3, "r²SCAN-D4": 39.1, "LC-ωPBE-D3(BJ)": 51.6, "ωB97M-V in C-PCM": 53.7}, "energy_without_thermal_terms_by_ωB97M-V_kJ_per_mol": -36.7, "centre": "Ge2", "centre's_charge": 1.8, "centre's_neighbours": [{"atoms": "Ge2–O5", "group": "OH(Si), which leaves", "length_ang": 2.037, "bond_order": 0.36, "charge": -0.82, "hydrogen_bonds_accepted": 0}, {"atoms": "Ge2–O1", "group": "OH", "length_ang": 1.794, "bond_order": 0.72, "charge": -0.83, "hydrogen_bonds_accepted": 1, "angle_from_the_leaving_atom": 87}, {"atoms": "Ge2–O3", "group": "OH", "length_ang": 1.781, "bond_order": 0.76, "charge": -0.85, "hydrogen_bonds_accepted": 0, "angle_from_the_leaving_atom": 83}, {"atoms": "Ge2–F4", "group": "F", "length_ang": 1.826, "bond_order": 0.54, "charge": -0.62, "hydrogen_bonds_accepted": 0, "angle_from_the_leaving_atom": 178}, {"atoms": "Ge2–O9", "group": "OH", "length_ang": 1.801, "bond_order": 0.7, "charge": -0.81, "hydrogen_bonds_accepted": 1, "angle_from_the_leaving_atom": 86}], "imaginary_modes_counted_as_real_per_cm": ["14i"]}, {"point": "saddle 3", "what": "Between the two ends of its descents, Ge2–O5 breaks.", "unstable_mode_per_cm": "49i", "that_mode_mostly_changes": ["Ge2–O5"], "free_energy_at_25_C_kJ_per_mol": {"ωB97M-V": 52.5, "PBE0-D3(BJ)": 51.3, "r²SCAN-D4": 47.7, "LC-ωPBE-D3(BJ)": 57.4, "ωB97M-V in C-PCM": 57.3}, "energy_without_thermal_terms_by_ωB97M-V_kJ_per_mol": -23.8, "centre": "Ge2", "centre's_charge": 1.85, "centre's_neighbours": [{"atoms": "Ge2–O5", "group": "OH(Si), which leaves", "length_ang": 2.773, "bond_order": 0.08, "charge": -0.89, "hydrogen_bonds_accepted": 0}, {"atoms": "Ge2–O1", "group": "OH", "length_ang": 1.775, "bond_order": 0.75, "charge": -0.81, "hydrogen_bonds_accepted": 1, "angle_from_the_leaving_atom": 84}, {"atoms": "Ge2–O3", "group": "OH", "length_ang": 1.758, "bond_order": 0.82, "charge": -0.85, "hydrogen_bonds_accepted": 0, "angle_from_the_leaving_atom": 71}, {"atoms": "Ge2–F4", "group": "F", "length_ang": 1.765, "bond_order": 0.62, "charge": -0.58, "hydrogen_bonds_accepted": 0, "angle_from_the_leaving_atom": 169}, {"atoms": "Ge2–O9", "group": "OH", "length_ang": 1.767, "bond_order": 0.77, "charge": -0.81, "hydrogen_bonds_accepted": 1, "angle_from_the_leaving_atom": 76}]}, {"point": "the products' complex", "molecules": "GeH₃O₃F + SiH₄O + H₃O⁺ + 2 H₂O", "energy_without_thermal_terms_by_ωB97M-V_kJ_per_mol": -27.7, "centre": "Ge2", "centre's_charge": 1.87, "centre's_neighbours": [{"atoms": "Ge2–O5", "group": "OH(Si), which leaves", "length_ang": 3.591, "bond_order": 0, "charge": -0.89, "hydrogen_bonds_accepted": 1}, {"atoms": "Ge2–O1", "group": "OH", "length_ang": 1.747, "bond_order": 0.85, "charge": -0.87, "hydrogen_bonds_accepted": 0}, {"atoms": "Ge2–O3", "group": "OH", "length_ang": 1.776, "bond_order": 0.75, "charge": -0.82, "hydrogen_bonds_accepted": 1}, {"atoms": "Ge2–F4", "group": "F", "length_ang": 1.754, "bond_order": 0.64, "charge": -0.56, "hydrogen_bonds_accepted": 0}, {"atoms": "Ge2–O10", "group": "OH", "length_ang": 1.767, "bond_order": 0.78, "charge": -0.82, "hydrogen_bonds_accepted": 1}]}], "barrier": {"range_over_the_methods_kJ_per_mol": 11.1, "that_range_as_percent_of_ωB97M-V's_barrier": 21, "by_ωB97M-V_it_runs": "from the separate reactants to saddle 3", "its_parts_by_ωB97M-V_kJ_per_mol": {"energy_in_a_vacuum": -26.2, "the_continuum": 2.4, "zero_point_energy": 14.3, "thermal_enthalpy": -6.6, "minus_T_times_entropy": 68.6}, "the_same_rise_by_the_structures'_B3LYP-D4_kJ_per_mol": 49.2}, "rates": [{"celsius": 25, "barrier_by_ωB97M-V_kJ_per_mol": 52.5, "log10_of_the_rate_per_second_with_1_mol_per_L_of_etchant": {"ωB97M-V": 3.6, "PBE0-D3(BJ)": 3.8, "r²SCAN-D4": 4.4, "LC-ωPBE-D3(BJ)": 2.7, "ωB97M-V in C-PCM": 2.5}, "log10_of_the_dilute_rate_constant_from_the_separate_reactants_by_ωB97M-V_L_per_mol_s": 3.6}, {"celsius": 80, "barrier_by_ωB97M-V_kJ_per_mol": 64.4, "log10_of_the_rate_per_second_with_1_mol_per_L_of_etchant": {"ωB97M-V": 3.3, "PBE0-D3(BJ)": 3.5, "r²SCAN-D4": 4.0, "LC-ωPBE-D3(BJ)": 2.6, "ωB97M-V in C-PCM": 2.5}}, {"celsius": 160, "barrier_by_ωB97M-V_kJ_per_mol": 81.6, "log10_of_the_rate_per_second_with_1_mol_per_L_of_etchant": {"ωB97M-V": 3.1, "PBE0-D3(BJ)": 3.3, "r²SCAN-D4": 3.7, "LC-ωPBE-D3(BJ)": 2.5, "ωB97M-V in C-PCM": 2.3}}], "net_reaction": {"about": "That bond's reaction with the neutral reagent, between separate molecules in the continuum with no explicit water, each at 1 mol/L but for water, which is pure. Against eight measured equilibria, ωB97M-V's net reactions are 28 kJ/mol (109%) too favourable for the four in which HF replaces a borate's OH, and 6 (47%) off on average for the rest.", "smiles": "O + [OH][Ge]([OH])([F])[O][SiH3] >> O[SiH3] + [OH][Ge]([OH])([OH])[F]", "free_energy_at_25_C_kJ_per_mol": {"ωB97M-V": -3.4, "PBE0-D3(BJ)": -3.7, "r²SCAN-D4": -5.0, "LC-ωPBE-D3(BJ)": -1.7, "CCSD(T)": -2.1, "ωB97M-V in C-PCM": -1.2}, "energy_without_thermal_terms_by_ωB97M-V_kJ_per_mol": 10.1}, "other_saddles_or_held_points": {"about": "These are the structures' own B3LYP-D4 energies, with no thermal terms, above the reactants' complex. None is on the paths above.", "list": [{"between": ["intermediate 1", "an adduct"], "is_a_saddle": true, "energy_kJ_per_mol": 24.1, "changing_bonds_ang": ["O–H 1.17", "O–H 1.25"]}]}, "starts_in_the_search": 10135, "series": ["Ge–OSiH₃, with OH or F on the centre, in which what changes is the number of F groups on the centre", "Ge(OH)₂F–OSiH₃ with each etchant"], "structures_ang": {"the separate cluster": ["O -0.633 0.822 -1.717", "Ge 0.634 -0.098 -0.923", "O 2.183 0.728 -1.031", "F 0.801 -1.667 -1.704", "O 0.139 -0.452 0.711", "Si -1.137 -0.211 1.744", "H -0.406 1.087 -2.625", "H 2.908 0.235 -0.610", "H -2.384 -0.746 1.149", "H -0.810 -0.936 2.991", "H -1.296 1.237 2.016"], "the reactants' complex": ["O 1.501 -0.582 -1.516", "Ge 1.148 -1.449 -0.016", "O 1.763 -0.788 1.475", "F 1.847 -3.056 -0.116", "O -0.596 -1.675 0.007", "Si -1.733 -2.325 -1.033", "O -0.543 2.164 0.514", "O -0.299 1.487 -1.932", "O 1.889 1.935 1.485", "O -1.699 0.261 1.765", "H 2.440 -0.353 -1.632", "H 1.826 0.203 1.476", "H -3.029 -2.219 -0.329", "H -1.757 -1.546 -2.292", "H -1.397 -3.738 -1.316", "H 0.396 2.149 0.881", "H -1.059 1.424 1.014", "H 2.015 2.327 2.366", "H 0.346 0.744 -1.904", "H -1.111 1.110 -2.306", "H 2.598 2.305 0.933", "H -0.483 1.892 -0.484", "H -2.667 0.254 1.698", "H -1.394 -0.523 1.261"], "saddle 1": ["O 0.669 -1.827 0.145", "Ge 1.681 -0.468 -0.350", "O 1.400 1.034 0.561", "F 3.237 -1.005 0.265", "O 1.981 -0.245 -2.050", "Si 1.326 0.460 -3.403", "O -2.557 0.959 0.979", "O -0.416 0.778 2.447", "O -0.907 0.052 -1.121", "O 0.045 -1.677 2.874", "H -0.228 -1.641 -0.203", "H 1.243 1.808 -0.007", "H 0.908 1.851 -3.112", "H 2.402 0.455 -4.420", "H 0.171 -0.329 -3.888", "H -2.946 1.848 0.922", "H -1.296 0.861 1.948", "H -3.291 0.370 1.218", "H 0.298 0.966 1.760", "H -0.289 -0.227 2.692", "H -1.539 0.395 -0.453", "H -1.451 -0.276 -1.852", "H -0.730 -2.218 3.095", "H 0.289 -1.923 1.953"], "intermediate 1": ["O 0.324 -1.801 0.227", "Ge 0.833 -0.280 -0.570", "O 0.822 1.238 0.400", "F 2.618 -0.572 -0.293", "O 0.992 -0.188 -2.333", "Si 2.301 -0.324 -3.341", "O -2.875 1.198 0.755", "O -0.841 1.128 2.399", "O -1.136 0.024 -0.929", "O -0.781 -1.371 2.729", "H 1.108 -2.342 0.426", "H 1.724 1.456 0.692", "H 2.935 -1.658 -3.215", "H 1.776 -0.153 -4.716", "H 3.304 0.730 -3.059", "H -3.219 2.052 0.445", "H -1.707 1.247 1.899", "H -3.655 0.660 0.970", "H -0.134 1.250 1.679", "H -0.806 0.108 2.631", "H -1.282 0.459 -1.786", "H -1.753 0.457 -0.272", "H -0.387 -1.627 1.859", "H -0.160 -1.691 3.403"], "saddle 2": ["O -1.664 0.623 2.400", "Ge -1.334 1.335 0.794", "O -2.595 1.621 -0.443", "F -1.466 3.067 1.438", "O -1.017 -0.383 0.084", "Si -1.647 -1.092 -1.281", "O 0.740 -1.591 1.333", "O 2.672 -1.614 -0.391", "O 0.445 1.718 0.417", "O 1.676 0.684 -1.380", "H -1.818 1.324 3.054", "H -2.952 2.521 -0.376", "H -0.952 -2.396 -1.410", "H -3.103 -1.325 -1.139", "H -1.385 -0.275 -2.487", "H -0.046 -1.086 0.801", "H 0.683 2.650 0.553", "H 1.529 -1.684 0.697", "H 3.572 -1.578 -0.024", "H 2.669 -2.363 -1.011", "H 0.437 -2.484 1.576", "H 1.061 1.213 -0.477", "H 2.393 1.268 -1.680", "H 2.105 -0.155 -1.052"], "intermediate 2": ["O -1.581 -1.085 0.616", "Ge -0.077 -1.654 -0.181", "O -0.142 -2.301 -1.839", "F -0.080 -3.287 0.637", "O -0.052 0.138 -1.148", "Si -0.796 0.461 -2.646", "O 1.298 0.993 2.008", "O 1.180 2.312 -0.252", "O 1.488 -1.153 0.556", "O -1.167 0.868 2.498", "H -1.998 -1.821 1.096", "H -0.305 -3.259 -1.836", "H -0.938 1.932 -2.688", "H 0.064 -0.009 -3.749", "H -2.110 -0.205 -2.647", "H 0.438 0.917 -0.742", "H 1.875 -1.896 1.052", "H 1.337 1.661 1.260", "H 2.009 2.519 -0.716", "H 0.632 3.112 -0.319", "H 1.447 0.112 1.524", "H -1.413 0.162 1.848", "H -1.399 0.517 3.372", "H 0.289 0.966 2.297"], "saddle 3": ["O 0.136 1.666 1.469", "Ge 1.312 1.793 0.145", "O 0.798 2.722 -1.257", "F 2.595 2.839 0.757", "O -0.538 0.298 -1.279", "Si 0.008 -0.857 -2.349", "O 1.087 -1.976 1.314", "O -0.920 -0.646 2.066", "O 2.083 0.214 -0.043", "O -2.703 -0.671 0.159", "H -0.475 2.423 1.510", "H 0.062 2.242 -1.683", "H 1.144 -0.245 -3.070", "H 0.439 -2.088 -1.647", "H -1.072 -1.206 -3.306", "H -0.130 -1.272 1.791", "H 1.668 -2.216 2.053", "H 1.553 -1.254 0.830", "H -0.557 0.283 1.909", "H -1.659 -0.753 1.383", "H 3.049 0.283 -0.137", "H -1.354 0.072 -0.775", "H -3.036 -1.521 -0.175", "H -3.491 -0.131 0.335"], "the products' complex": ["O -1.200 -2.251 0.378", "Ge -1.733 -1.359 -1.026", "O -0.541 -1.130 -2.323", "F -3.039 -2.329 -1.683", "O 0.411 -0.644 1.764", "Si -0.141 0.616 2.699", "O -0.333 2.234 -0.716", "O 1.337 0.631 -1.703", "O 2.692 -0.347 0.311", "O -2.308 0.288 -0.742", "H -0.576 -1.697 0.929", "H -0.204 -1.966 -2.692", "H -1.573 0.819 2.382", "H -0.005 0.273 4.136", "H 0.638 1.841 2.404", "H 1.275 -0.553 1.290", "H 0.703 1.359 -1.296", "H -0.560 2.970 -1.306", "H 0.714 -0.099 -2.001", "H 1.902 0.255 -0.951", "H 3.355 0.259 0.682", "H 3.171 -1.172 0.121", "H -2.865 0.359 0.054", "H -1.121 1.641 -0.710"]}, "run_times": ["search by a learned potential (OrbMol-v2) plus a model of solvation (24 atoms): 815 s on 32 vCPUs (AMD EPYC).", "convergence of saddles, with the descents to their ends, by B3LYP-D4 in C-PCM water, in PySCF, 5 runs (24 atoms): 297 to 1,266 s each on 8 vCPUs (AMD EPYC, Intel Xeon).", "relaxation of the lowest candidates by B3LYP-D4 in C-PCM water, in PySCF, 4 runs (24 atoms): 358 to 813 s each on 8 vCPUs (AMD EPYC).", "vibrations by B3LYP-D4 in C-PCM water, in PySCF, 7 runs (24 atoms): 504 to 769 s each on 16 vCPUs (AMD EPYC, Intel Xeon).", "search by a learned potential (OrbMol-v2) plus a model of solvation, 2 runs (11 to 13 atoms): 71 to 310 s each on 16 vCPUs (AMD EPYC).", "relaxation of the lowest candidates by B3LYP-D4 in C-PCM water, in PySCF, 5 runs (3 to 13 atoms): 17 to 158 s each on 4 vCPUs (AMD EPYC).", "vibrations by B3LYP-D4 in C-PCM water, in PySCF, 5 runs (3 to 13 atoms): 7 to 219 s each on 4 vCPUs (AMD EPYC, Intel Xeon).", "search by a learned potential (OrbMol-v2) plus a model of solvation, 3 runs (3 to 8 atoms): 10 to 182 s each on 4 vCPUs (AMD EPYC).", "def2-TZVPD single points in PySCF, in four functionals in SMD water, and in ωB97M-V also in C-PCM and a vacuum, 12 runs (3 to 24 atoms): 18 to 1,101 s each on 4 vCPUs (AMD EPYC)."]}